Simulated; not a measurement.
{"step": "Mo(C6H6)2* → Mo(cyclo[CCHCHCHCHCH])(C6H6)* + H*", "abbreviations": {"C6H6": "benzene, C6H6"}, "face": "β-Mo₂N(001)", "about": "Part of a network of reactions for the thermal atomic layer deposition of Mo2N on itself. The slab was cut from the crystal at rev-vdW-DF2's lattice (a = 4.244, c = 7.987 Å), and is 10.3 Å thick, with its lowest 67% of atoms held and Mo and N outermost. In rev-vdW-DF2 it had the lowest surface energy of 12 endings with the film's own formula, of 8 low-index faces that aren't polar, each in its smallest cell. In rev-vdW-DF2's tests of this slab with Cl, CO and an adatom, a finer k-mesh than the energies' moved an energy of adsorption by up to 0.03 eV (1.3%), a wider cell (where the site was the same) by 0.01 eV (0.4%), and more held layers by 0.01 eV (0.6%), where the percentages are of those energies' mean size. In rev-vdW-DF2 3.5% of the bulk crystal's phonon modes are imaginary, down to 125i cm⁻¹, so it may distort, though this slab didn't. By that functional's static energies this ending would take up more N wherever the film is stable, so a lone fragment here binds to a face that would probably be partly covered. Vibrations are taken on a rigid slab, so by the reduced mass the stretch of a bond to one of its N, other than H's, can be a quarter or more too low. The film is taken to be this form of the crystal, though it may grow in another, or be amorphous.", "method": "Plane-wave PAW DFT in our DFT code. rev-vdW-DF2 made the structures and vibrations, from starts that learned potentials proposed, and r²SCAN+rVV10, optB88-vdW and RPBE are single points on those structures. optB88-vdW is close kin to rev-vdW-DF2, so their agreement shows little, and RPBE has no dispersion, so it binds large fragments too weakly. A star marks what is adsorbed. Each fragment is alone in its cell on a clean face, where a film that grows is crowded and rough. Energies are electronic, with no zero-point energy unless they say so. The slab is Mo108N54, with its lowest 108 atoms held, in a cell of 1.62 nm² by 30 Å, with a dipole correction. Its k-mesh is 2×2 shifted for structures and 2×2 shifted for energies, which are extrapolated from a Gaussian smearing of 0.2 eV. Each energy had a search for lower electronic states. rev-vdW-DF2's also tested for a magnet, and the other methods have spin only where it found one. Wavenumbers are with the slab held still, so by the reduced mass the stretch of a bond to one of its atoms is too low, by up to about half where that atom is much the lighter. Reactants and products are each at their lowest found, and apart, from runs that aren't among those timed here. For a metal complex that any cycle doses, a whole silane, H2, O2, O3 and N2O, that is only among the forms in which it lands from the gas. Free molecules and solids were relaxed in rev-vdW-DF2 too, in cells and meshes of their own, and each method has one cutoff for them and the slab. Atoms count as bonded within 1.22 times the sum of their covalent radii plus 0.1 Å, and hollows of different stacking aren't told apart.", "search": "The learned potential PET-MAD began 18 scans and 40 guesses with the bonds half made, and refined the lowest, which it also tried at 24 other places. Another learned potential climbed from 32 copies of the lowest tops. DFT tried 2 of the lowest paths, and a lower one may exist. Moves between sites and conformers are taken to be faster than the step. One calculator jumped between all these structures, which is the likely cause of any warning on its trajectory's energy.", "known_errors": ["Against 15 barriers of small molecules on Ru, Rh, Ir and NiAl, derived from measurements (three are those of functionals that match molecular beams, one of them RPBE), the mean absolute error was 0.41 eV (46% of the mean size) in rev-vdW-DF2, 0.50 (55%) in r²SCAN+rVV10, 0.35 (39%) in optB88-vdW and 0.16 (18%) in RPBE. On average rev-vdW-DF2 put the 7 from the gas 0.56 eV (77%) too low, the 5 splittings on the surface 0.29 eV (31%) too low and the 3 recombinations 0.28 eV (22%) too high. In rev-vdW-DF2, 29 differences between them of over 0.2 eV (0.87 on average) were 58% off, and 86% had the right sign. So rev-vdW-DF2 missed our pass mark (0.2 eV and 25%, with differences under 50% off and 85% right in sign). RPBE met it. Trends between faces are barely tested. No measured case had a halogen, a precursor or a large ligand, or was on Mo or a silicide.", "In all 26 whole reactions that were checked against tabulated enthalpies (of metal halides, carbonyls and RuO₄), all four methods put the way from the gaseous precursor to the film too far uphill, by a mean 1.6 to 1.9 eV a molecule (47% to 57% of the mean size). Their spread doesn't show this error, and how it's shared among the steps is unknown.", "A random 162 steps were searched again on PET-MAD alone, about three times as hard and from another seed. In rev-vdW-DF2 its top was over 0.1 eV lower (about 14% of a typical barrier) in 24, and that much higher in 11. Only 10 of the lower ones were converged saddles that lead to the products, and those were at most 0.5 eV lower.", "As a test of the program alone, VASP made r²SCAN+rVV10 single points on the same structures for 1099 steps of smaller fragments without spin. Its barriers differed from our DFT code's by a mean 0.004 eV (0.6% of their mean size), and by at most 0.03."], "outcome": "The top is a saddle that was converged on DFT's forces, with a negative curvature along its mode. DFT relaxations from its two sides gave the structures before and after it. Those could stop at 0.05 eV/Å, so either may be a shelf and no true minimum.", "top_above_the_reactants_eV": {"rev-vdW-DF2": 0.28, "r²SCAN+rVV10": 0.28, "optB88-vdW": 0.3, "RPBE": 0.35, "range": "0.07 eV, 23% of their mean size (0.02 eV without RPBE)"}, "top_above_the_free_molecule_eV": {"rev-vdW-DF2": -1.4, "r²SCAN+rVV10": -1.61, "optB88-vdW": -1.32, "RPBE": 0.64, "range": "2.25 eV, 181% of their mean size (0.29 eV without RPBE)", "signs": "differ, but only by RPBE's"}, "reaction_energy_eV": {"rev-vdW-DF2": -2.91, "r²SCAN+rVV10": -3.24, "optB88-vdW": -2.89, "RPBE": -1.77, "range": "1.47 eV, 54% of their mean size (0.35 eV without RPBE)", "signs": "agree"}, "rates": {"about": "By transition-state theory, at kT/h over the highest in free energy of the top and the two sides, with no tunnelling, diffusion or count of equivalent paths. Where two fragments meet, a constant is per site, and is to be multiplied by both coverages. The adsorbate's atoms vibrate harmonically on a rigid slab, with imaginary modes and those under 50 cm⁻¹ raised to that, which understates the entropy of what is loosely bound.", "°C": [200, 300, 400], "forward": {"rev-vdW-DF2_zero_point_change_to_the_top_eV": -0.12, "rev-vdW-DF2_prefactor_over_the_top_at_300_°C_per_s": "8.2e+12", "log10_rate_constant_per_s": {"rev-vdW-DF2": [11.1, 11.5, 11.8], "r²SCAN+rVV10": [11.1, 11.5, 11.7], "optB88-vdW": [10.9, 11.3, 11.6], "RPBE": [10.4, 10.9, 11.2], "range": [0.7, 0.6, 0.6], "range_without_RPBE": [0.2, 0.2, 0.2]}}, "backward": {"rev-vdW-DF2_zero_point_change_to_the_top_eV": 0.12, "rev-vdW-DF2_prefactor_over_the_top_at_300_°C_per_s": "5.9e+13", "log10_rate_constant_per_s": {"rev-vdW-DF2": [-21.6, -15.4, -11.1], "r²SCAN+rVV10": [-25.1, -18.3, -13.6], "optB88-vdW": [-21.6, -15.4, -11.1], "RPBE": [-10.1, -6.0, -3.1], "range": [15.0, 12.3, 10.5], "range_without_RPBE": [3.5, 2.9, 2.5]}}, "from_the_gas": {"about": "Of an ideal gas that is trapped at every collision, and then either leaves or takes this step, on 15 sites a nm².", "collisions_per_site_and_s_at_10_Pa": [5100.0, 4600.0, 4300.0], "log10_chance_per_collision": {"rev-vdW-DF2": [0.0, 0.0, 0.0], "r²SCAN+rVV10": [0.0, 0.0, 0.0], "optB88-vdW": [0.0, 0.0, 0.0], "RPBE": [-9.6, -8.6, -7.9], "range": [9.6, 8.6, 7.9], "range_without_RPBE": [0.0, 0.0, 0.0]}}}, "in_rev-vdW-DF2": {"apart": {"Mo(C6H6)2*": "C to 1 Mo (×2); C to 2 Mo (×2); H to 1 Mo (×2)", "Mo(cyclo[CCHCHCHCHCH])(C6H6)*": "Mo to 4 Mo; C to 1 Mo (×9); C to 2 Mo", "H*": "H to 4 Mo"}, "along_the_path": {"before": {"eV_against_the_top_on_the_structures_mesh": -0.28, "parting_C20–H21_Å": 1.16, "bonded": "C to 1 Mo (×2); C to 2 Mo (×2); H to 1 Mo (×2)"}, "top": {"eV_against_the_top_on_the_structures_mesh": 0.0, "parting_C20–H21_Å": 1.56, "bonded": "C to 1 Mo (×2); C to 2 Mo (×2); H to 1 Mo (×2)"}, "after": {"eV_against_the_top_on_the_structures_mesh": -0.79, "parting_C20–H21_Å": 3.88, "bonded": "C to 1 Mo (×2); C to 2 Mo (×2); H to 3 Mo; H to 1 Mo"}}, "at_the_top": {"bonds_to_the_slab_Å": {"C18–Mo(s)": [2.38], "C20–Mo(s)": [2.19, 2.39], "H21–Mo(s)": [1.79], "C22–Mo(s)": [2.34, 2.41], "H23–Mo(s)": [2.0], "C24–Mo(s)": [2.4]}, "own_bonds_Å": {"Mo1–C2": 2.26, "Mo1–C4": 2.28, "C2–C4": 1.43, "Mo1–C6": 2.27, "C4–C6": 1.42, "Mo1–C8": 2.27, "C6–C8": 1.42, "Mo1–C10": 2.27, "C8–C10": 1.43, "Mo1–C12": 2.28, "C2–C12": 1.42, "C10–C12": 1.42, "Mo1–C14": 2.27, "Mo1–C16": 2.26, "C14–C16": 1.41, "Mo1–C18": 2.31, "C16–C18": 1.45, "Mo1–C20": 2.33, "C18–C20": 1.48, "Mo1–C22": 2.29, "C20–C22": 1.48, "C22–H23": 1.16, "Mo1–C24": 2.32, "C14–C24": 1.45, "C22–C24": 1.49}, "bader_charge_e": -0.76, "bader_charges_e": {"Mo1": 1.08, "C2": -0.12, "C4": -0.12, "C6": -0.11, "C8": -0.12, "C10": -0.12, "C12": -0.11, "C14": -0.11, "C16": -0.12, "C18": -0.25, "C20": -0.36, "C22": -0.33, "C24": -0.25}, "work_function_eV": {"clean": 4.16, "with_it": 3.61}, "d_band_centre_of_the_bonded_atoms_when_clean_eV": -0.31, "largest_move_of_a_slab_atom_Å": 0.14, "wavenumbers_cm-1": "948i 35 39 46 85 100 136 160 212 260 304 332 351 363 374 383 393 407 427 432 516 565 589 596 601 610 696 763 768 786 796 823 830 836 851 862 867 895 898 929 957 973 980 986 991 1024 1093 1100 1108 1117 1124 1164 1244 1303 1307 1322 1373 1376 1408 1415 1430 1448 1455 1663 2287 3038 3054 3058 3064 3070 3071 3072 3077 3088 3090", "structure_Å": "Mo1 0.00 0.00 3.64; C2 -1.96 0.18 4.76; H3 -2.92 -0.28 4.51; C4 -1.63 1.48 4.25; H5 -2.31 1.98 3.56; C6 -0.37 2.06 4.54; H7 -0.10 3.01 4.08; C8 0.57 1.37 5.36; H9 1.55 1.81 5.57; C10 0.22 0.10 5.90; H11 0.95 -0.46 6.48; C12 -1.04 -0.50 5.61; H13 -1.29 -1.48 6.00; C14 0.91 -1.93 2.89; H15 1.10 -2.87 3.42; C16 1.89 -0.93 2.84; H17 2.85 -1.06 3.35; C18 1.67 0.29 2.08; H19 2.35 1.13 2.25; C20 0.38 0.56 1.41; H21 0.04 2.07 1.63; C22 -0.66 -0.48 1.51; H23 -1.76 -0.15 1.62; C24 -0.34 -1.77 2.19; H25 -1.17 -2.44 2.42; Mo(s) 1.99 0.01 -0.26; Mo(s) -0.04 2.03 -0.17; Mo(s) -2.14 -0.02 -0.34; Mo(s) -0.08 -2.00 -0.19"}}, "notes": ["Mo(C6H6)2* is taken as it lands from the gas, with no full bond from its Mo to the slab. A form with one may be much lower, and may be the one in which it lands on another face.", "Whatever has over nine atoms other than H is in a wider cell than the rest. Each energy is taken against its own cell's clean slab.", "In RPBE the reactant lies above the free molecule at this structure, so that method's rates here mean little."], "doubts": ["Some of these results are doubtful; see the notes after them."], "notes_on_the_results": {"doubts": ["Mo(cyclo[CCHCHCHCHCH])(C6H6)* has a ring that lies on the slab, and holds its Mo by only one carbon, so it's well on the way to splitting."]}, "run_times": ["a search for a fragment's poses with the learned potential PET-MAD (187 atoms): 1,757 s on 16 vCPUs (Intel Xeon).", "a search for a step's saddles with the learned potential PET-MAD (187 atoms): 1,309 s on 16 vCPUs (AMD EPYC).", "rev-vdW-DF2 search for a saddle and its ends in our DFT code, with the learned potential PET-MAD choosing the steps, 2 runs (187 atoms): 2,843 to 3,925 s each on 16 vCPUs (AMD EPYC, Intel Xeon).", "rev-vdW-DF2 relaxation of a slab in our DFT code (162 atoms): 446 s on 16 vCPUs (Intel Xeon).", "rev-vdW-DF2 single point on a slab in our DFT code, with a search for lower electronic states, 3 runs (162 to 187 atoms): 199 to 755 s each on 16 vCPUs (AMD EPYC, Intel Xeon).", "r²SCAN+rVV10 single point on a slab in our DFT code, with a search for lower electronic states, 2 runs (162 to 187 atoms): 519 to 1,124 s each on 16 vCPUs (Intel Xeon).", "optB88-vdW single point on a slab in our DFT code, with a search for lower electronic states, 2 runs (162 to 187 atoms): 121 to 145 s each on 16 vCPUs (AMD EPYC).", "RPBE single point on a slab in our DFT code, with a search for lower electronic states, 2 runs (162 to 187 atoms): 93 to 101 s each on 16 vCPUs (AMD EPYC, Intel Xeon).", "searches for saddles and their ends with a learned potential, and not DFT (187 atoms): 26 s on one shared H100.", "rev-vdW-DF2 force constants of an adsorbate by finite differences in our DFT code, 5 runs (187 atoms): 1,910 to 3,377 s each on 16 vCPUs (AMD EPYC, Intel Xeon)."]}